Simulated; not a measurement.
{"formula": "CdZnS2", "space_group": "I-42d", "property": "lattice thermal conductivity", "of": {"temperature_K": 300}, "method": {"name": "the phonons' Boltzmann equation with three-phonon, four-phonon and isotope scattering, and wave-like tunnelling between branches, on forces from r²SCAN", "program": "The DFT code, phono3py 4.13 and FourPhonon 1.3, with our own scripts for the force constants", "known_error": "In our test of r²SCAN near 300 K on 44 crystals that are bonded in three dimensions, it lay typically 13% above single crystals' measured values and 50% above polycrystals', and one in ten was off by a factor of 2."}, "notes": ["Cd and Zn are ordered here on sites with like surroundings, over which a real sample may mix them at random. The conductivity is the ordered model's. Scattering by disorder is left out, so the disordered alloy's may be several times lower, above all where it mixes unlike masses.", "The conductivity is a mean over directions, for the perfect lattice as it is at 0 K, whether or not that survives to this temperature.", "The force constants were fitted to the forces in 140 randomly displaced supercells, with Born charges found by perturbation theory with r²SCAN.", "The strongest bonds set the cubic forces' share, which says little of a loosely held atom.", "The carriers' medians are weighted by the heat that each mode carries, and that of the free path needn't be the product of the other two. These medians follow whichever modes still carry the heat, so more scattering can raise them.", "Branches are counted from the lowest at each wavevector.", "The phonons' mesh has 1,210 wavevectors, and a listed mode's share of the heat is that of all its equivalent wavevectors together. The modes nearest Γ also stand for the longer waves that the mesh misses, so their shares, and those of the lowest frequencies, depend on the mesh. The four-phonon rates are sampled at random, so the lifetime and share of a mode that is scattered mostly that way can be far off.", "Tunnelling between branches is in the conductivity, and is left out of the shares of the heat and of the medians.", "The grains' walls are taken to scatter every phonon. The values by axis within one grain have the bulk crystal's tunnelling.", "Wavevectors q are in the reciprocal axes of the conventional cell.", "The remaining notes are on the crystal's structure and ground state.", "The gap in r²SCAN is typically 20 to 30% too narrow, by our tests."], "structure": {"cell": {"a": 5.661, "c": 11.116}, "sites": [["Cd", "4a", 0, 0, 0], ["Zn", "4b", 0, 0, 0.5], ["S", "8d", 0.2803, 0.25, 0.125]], "relaxed_in": "r²SCAN", "starting_structure": "a calculated one from the Alexandria database"}, "values": {"conductivity_W_per_m_K": 10, "conductivity_by_axis_W_per_m_K": {"a": 11, "b": 11, "c": 9.6}, "isotopically_pure_conductivity_W_per_m_K": 11, "conductivity_in_100_nm_grains_W_per_m_K": 4.3, "conductivity_by_axis_within_one_100_nm_grain_W_per_m_K": {"a": 4.4, "b": 4.4, "c": 3.9}, "frequency_below_which_heat_is_carried_in_100_nm_grains_cm-1": {"50%": 50, "90%": 121}, "percent_of_heat_by_the_lowest_three_branches_in_100_nm_grains": 63, "lattice_thermal_diffusivity_mm2_per_s": 6.2, "isochoric_heat_capacity_MJ_per_m3_K": 1.7, "heat_carriers": {"median_free_path_nm": 190, "median_speed_km_per_s": 2.3, "median_lifetime_ps": 78, "percent_of_heat_capacity_that_carries_half_the_heat": 0.68}, "frequency_below_which_heat_is_carried_cm-1": {"50%": 38, "90%": 77}, "percent_of_heat_by_frequency_cm-1": {"0 to 20": 14, "20 to 40": 45, "40 to 60": 24, "60 to 80": 8, "80 to 100": 2, "100 to 120": 3, "over 120": 4}, "percent_of_heat_by_branch": {"1": 28, "2": 30, "3": 24, "4": 2, "5": 4, "6": 2, "7 to 24": 9}, "modes_that_carry_the_most_heat": [{"branch": 3, "at": "q = (1/11, 0, 0)", "equivalent_wavevectors": 4, "frequency_cm-1": 24, "speed_km_per_s": 4.4, "lifetime_ps": 220, "percent_of_heat": 5.6}, {"branch": 3, "at": "q = (1/11, 0, 1/5)", "equivalent_wavevectors": 8, "frequency_cm-1": 38, "speed_km_per_s": 4.5, "lifetime_ps": 100, "percent_of_heat": 5.0}, {"branch": 2, "at": "q = (1/11, 0, 0)", "equivalent_wavevectors": 4, "frequency_cm-1": 14, "speed_km_per_s": 2.6, "lifetime_ps": 450, "percent_of_heat": 4.0}, {"branch": 1, "at": "q = (1/11, 0, 0)", "equivalent_wavevectors": 4, "frequency_cm-1": 13, "speed_km_per_s": 2.4, "lifetime_ps": 510, "percent_of_heat": 3.7}, {"branch": 3, "at": "q = (1/11, 1/11, 0)", "equivalent_wavevectors": 4, "frequency_cm-1": 35, "speed_km_per_s": 4.5, "lifetime_ps": 150, "percent_of_heat": 3.5}, {"branch": 2, "at": "q = (1/11, 0, 1/5)", "equivalent_wavevectors": 8, "frequency_cm-1": 24, "speed_km_per_s": 2.8, "lifetime_ps": 120, "percent_of_heat": 2.2}, {"branch": 3, "at": "q = (0, 0, 1/5)", "equivalent_wavevectors": 2, "frequency_cm-1": 26, "speed_km_per_s": 4.2, "lifetime_ps": 150, "percent_of_heat": 2.0}, {"branch": 2, "at": "q = (2/11, 1/11, 1/5)", "equivalent_wavevectors": 16, "frequency_cm-1": 29, "speed_km_per_s": 2.3, "lifetime_ps": 100, "percent_of_heat": 1.9}], "heat_capacity_weighted_anharmonic_linewidth_percent_of_frequency": 1.1, "cubic_forces_at_classical_thermal_displacements_percent_of_harmonic": 22, "four_phonon_percent_of_heat_carrying_phonons_scattering": 20, "tunnelling_percent_of_conductivity": 1}, "ground_state": {"method": "r²SCAN", "program": "dft", "energy_above_hull_meV_per_atom": 8, "magnetic_order": "none"}, "notes_on_the_results": {"notes": ["The conductivity would be 28% higher without four-phonon scattering, and unchanged in the relaxation-time approximation.", "Our own correction for the longest sound waves, which phono3py's mesh samples poorly, gives 14% of the conductivity.", "Tunnelling isn't calculated again for the mean values without four-phonon scattering, with one isotope of each element and in grains, but is held at 0.13 W/(m K).", "By the fitted force constants, the lowest optical mode at Γ is 65 cm⁻¹, moving the atoms mostly perpendicular to c, with 75% of its kinetic energy on Cd, 13% on S and 11% on Zn; and the lowest mode of the waves that double the cell, at q = (1/2, 1/2, 0), is 49 cm⁻¹, with 77% of its kinetic energy on Cd and 16% on S.", "A separate calculation of its harmonic spectrum, by frozen waves, found no imaginary mode at its own wavevectors."]}, "run_times": {"this_property": ["Drawing of randomly displaced supercells: 1 s on 4 vCPUs (Intel Xeon).", "r²SCAN single point, 54 runs: from 9 s (40 atoms, 9 k-points) to 17 s (40 atoms, 16 k-points) on 16 vCPUs (AMD EPYC), summing to 10 min.", "r²SCAN single point, 90 runs: from 13 s (24 atoms, 9 k-points) to 32 s (32 atoms, 12 k-points) on 4 vCPUs (AMD EPYC), summing to 33 min.", "r²SCAN DFPT permittivity and Born charges with their ground state (8 atoms, 75 k-points, further k-points of its own for the field's response): 39 s on 4 vCPUs (AMD EPYC).", "phono3py and FourPhonon, phonon Boltzmann transport with three-phonon scattering and randomly sampled four-phonon processes, after a fit of force constants to given forces (8 atoms, 1,210 three-phonon q-points): 2.9 min on 16 vCPUs (AMD EPYC).", "Together these used 5.8 vCPU-hours."]}}